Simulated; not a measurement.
{"formula": "Ag3TaTe4", "space_group": "P-43m", "property": "band gap", "method": {"name": "HSE06, without phonons or spin–orbit coupling, but for the values that name the coupling", "program": "dft", "known_error": "In our tests on nine compounds of Cu with an early transition metal, HSE06 was usually too wide, by 0.3 eV on average, and in two such oxides of Ag it was within 0.25."}, "notes": ["HSE06's band edges were sought on its k-mesh, at points where the ground state's bands lie at or near their edges, and where its own levels pointed to a narrower gap. So a place that symmetry doesn't fix is usually taken from those bands, and is only rough.", "The change that spin–orbit coupling makes to the gap is from HSE06 made self-consistent with it.", "Coordinates of k are in the reciprocal axes of the conventional cell."], "values": {"band_gap_eV": 1.9, "gap_type": "indirect", "valence_top_at": "R", "conduction_bottom_at": "X", "least_direct_gap_eV": 2.29, "least_direct_gap_at": "near k = (0.5, 0.5, 0.19)", "band_gap_with_spin_orbit_eV": 1.75, "least_direct_gap_with_spin_orbit_eV": 2.25}, "structure": {"cell": {"a": 6.353}, "sites": [["Ag", "3c", 0, 0.5, 0.5], ["Ta", "1b", 0.5, 0.5, 0.5], ["Te", "4e", 0.2548, 0.2548, 0.2548]], "relaxed_in": "r²SCAN+rVV10", "starting_structure": "a calculated one from the Alexandria database"}, "ground_state": {"method": "r²SCAN+rVV10", "program": "dft", "energy_above_hull_meV_per_atom": 0, "band_gap_eV": 1.43, "band_gap_with_spin_orbit_eV": 1.31, "magnetic_order": "none"}, "run_times": {"this_property": ["HSE06 single point with band energies, 2 runs (8 atoms): 23 s (3×3×3 k-mesh, bands at 4 k-points) and 30 s (54 k-points, bands at 3 k-points) on 16 vCPUs (AMD EPYC).", "HSE06+SOC single point with band energies (8 atoms, 3×3×3 k-mesh, bands at 4 k-points): 2.2 min on 16 vCPUs (AMD EPYC).", "Together these used 50 vCPU-minutes."]}}